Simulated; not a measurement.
{"formula": "Zr5GeSb3", "space_group": "P6_3/mcm", "property": "surface energy and work function", "of": {"face": "(0 0 0 1)", "termination": "half a plane of Zr2Ge, with Zr3Sb3 at 1.47 Å beneath it as cut"}, "method": {"name": "r²SCAN on a slab", "program": "dft", "known_error": "In our r²SCAN tests, work functions were 0.2 eV too low on average and up to 0.7 (37 faces of 16 crystals), and five elements' mean surface energies within 21% of measurement; compounds' are untested."}, "notes": ["The surface stress is rough: in our test on one face of a metal, it went from 0.8 to 1.9 N/m with the mesh and the thickness.", "The cut leaves half of one plane on each side, and a face that ends in a whole plane can have very different values.", "The cut breaks 21.5 Zr–Zr (2.93 to 3.72 Å), 18.4 Zr–Sb (3.04 to 3.14 Å) and 4.6 Zr–Ge (2.72 Å) bonds per nm², for the two new faces together.", "The slab is bare and stoichiometric. A learned potential (PET-OMat) chose its cut and starting positions, from which r²SCAN relaxed it. A reconstruction may have been missed, and no other thickness was tried.", "The values leave out spin–orbit coupling."], "values": {"surface_energy_J_per_m2": 1.38, "work_function_eV": 3.37, "tensile_surface_stress_averaged_over_directions_N_per_m": 1.6, "outer_atoms_move_out_from_slab_middle_A": {"Zr": -0.21, "Ge": -0.13}}, "structure": {"cell": {"a": 8.666, "c": 5.867}, "sites": [["Zr", "4d", "1/3", "2/3", 0], ["Zr", "6g", 0.2643, 0, 0.25], ["Ge", "2b", 0, 0, 0], ["Sb", "6g", 0.6057, 0, 0.25]], "relaxed_in": "r²SCAN", "starting_structure": "a calculated one from the Materials Project", "slab": {"atoms": 72, "thickness_A": 11.7, "surface_cell": {"a": 8.67, "b": 15.01, "gamma": 90.0}}}, "ground_state": {"method": "r²SCAN", "program": "dft", "energy_above_hull_meV_per_atom": 0, "magnetic_order": "none"}, "notes_on_the_results": {"notes": ["Another cut of this face gives 1.45 J/m², as the mean of its two sides."]}, "run_times": {"this_property": ["The learned potential PET-OMat, first guess at the structure, which DFT may not use (18 atoms): 9 s on 4 vCPUs (AMD EPYC).", "The learned potential PET-OMat, screening and relaxations of candidate slabs, 3 runs (at most 112 atoms): from 57 s (1 face) to 3.7 min (11 faces) on 16 vCPUs (AMD EPYC), summing to 6.5 min.", "r²SCAN relaxation in a fixed cell, 4 runs (cell with vacuum): from 41 s (36 atoms, 35 k-points, 4 steps) to 6.4 min (108 atoms, 12 k-points, 7 steps) on 16 vCPUs (AMD EPYC), summing to 11 min.", "r²SCAN single point, 8 runs: from 20 s (18 atoms, 588 k-points) to 5.3 min (108 atoms, 24 k-points, cell with vacuum) on 16 vCPUs (AMD EPYC), summing to 14 min.", "Together these used 8.3 vCPU-hours.", "These runs were for 4 cuts of its faces together."]}}